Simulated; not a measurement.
{"formula": "Na2Y2SnS6", "space_group": "C2/m", "property": "electric field gradients and quadrupole couplings", "method": {"name": "r²SCAN", "program": "dft", "known_error": "In our tests on 74 crystals, 83 quadrupole couplings of various elements lay typically 10% from the measured ones, and within 25% four times in five, though small ones can be far off."}, "notes": ["The gradients are for atoms at rest. Vzz is the tensor's principal value of largest size. A coupling is the size of eQVzz/h, for the isotope's tabulated quadrupole moment Q (Stone, IAEA, INDC(NDS)-0833, 2021). A site's number counts its element's sites in the structure's order.", "Spin–orbit coupling is left out, which can move the gradients at and beside Sn. In our tests it moved some heavy elements' by next to nothing, and Bi's in Bi₂Se₃ by over half.", "The remaining notes are on the crystal's structure and ground state.", "The gap in r²SCAN is typically 20 to 30% too narrow, by our tests."], "structure": {"cell": {"a": 6.766, "b": 11.671, "c": 7.067, "beta": 107.92}, "sites": [["Na", "4g", 0, 0.167, 0], ["Y", "4h", 0, 0.3329, 0.5], ["Sn", "2c", 0, 0, 0.5], ["S", "4i", 0.238, 0, 0.2824], ["S", "8j", 0.2301, 0.1603, 0.7211]], "relaxed_in": "r²SCAN", "starting_structure": "a calculated one from the Alexandria database"}, "values": {"sites": {"Na": {"Vzz_1e21_V_per_m2": -0.48, "asymmetry": 0.17, "Vzz_axis": "at 13° to its shortest bond (to S)", "isotope": "23Na", "quadrupole_coupling_size_MHz": 1.22, "highest_NQR_line_MHz": 0.612}, "Y": {"Vzz_1e21_V_per_m2": 2.41, "asymmetry": 0.04}, "Sn": {"Vzz_1e21_V_per_m2": -6.37, "asymmetry": 0.1}, "S1": {"Vzz_1e21_V_per_m2": 9.49, "asymmetry": 0.01, "isotope": "33S", "quadrupole_coupling_size_MHz": 15.9, "highest_NQR_line_MHz": 7.96}, "S2": {"Vzz_1e21_V_per_m2": 8.33, "asymmetry": 0.16, "isotope": "33S", "quadrupole_coupling_size_MHz": 14.0, "highest_NQR_line_MHz": 7.01}}}, "ground_state": {"method": "r²SCAN", "program": "dft", "energy_above_hull_meV_per_atom": 46, "magnetic_order": "none"}, "run_times": {"this_property": ["r²SCAN single point with electric field gradients (11 atoms, 160 k-points): 18 s on 4 vCPUs (Intel Xeon)."]}}